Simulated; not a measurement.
{"formula": "Y6In2Ga", "space_group": "P-62m", "property": "orbital make-up of the electronic states", "method": {"name": "r²SCAN, with Löwdin's projections of the states", "program": "our DFT code", "known_error": "In our tests on 61 crystals, our DFT code and VASP agreed within 0.05 eV on a centre and 1 point on a share nine times in ten, but another choice of orbitals often changes a share by 10 to 60% of itself, and typically moves a centre by 0.1 eV, or by 0.3 for an early metal's d and 0.7 for a metal's p."}, "notes": ["Our DFT code projects the states on free atoms' orbitals, made orthogonal by Löwdin's method, and our own script averages over energy, so counts and shares are approximate.", "A shell's centre is the mean energy of the middle 80% of its filled states, over all its element's atoms, and its marks are the means around their 10% and 90% points. Its count includes its share of the bonds, so a formally empty shell has one too.", "Energies are from the Fermi level, and states are counted down to −17 eV. A shell may have gaps between its marks, so its centre is a mean and needn't be a level. Weight in a distant band can pull a mark far out, and the centre too.", "Densities of states are of both spins, and are converged to about 5%, except beside narrow peaks and in dips. Those at the Fermi level are averaged over about 0.1 eV, so beside a steep edge they take in its tail.", "The rest of the states lies in shells that aren't named, such as most elements' outer s, or in no orbital, as between the atoms. Most metals' empty p shells aren't projected on, so their neighbours' counts and shares take in part of that weight.", "The d shell of Y is wide enough to take in part of the neighbours' states, so its weight in the filled states and at the Fermi level can be too high.", "These states are calculated without spin–orbit coupling, which would split In 5p.", "The remaining notes are on the crystal's structure and ground state.", "r²SCAN can give a metal moments that are too large, or that the real one lacks, and can choose the wrong order."], "values": {"filled_shells": {"Y 4d": {"electrons_per_atom": 1.9, "centre_eV": -1.24, "lower_mark_eV": -4.3, "upper_mark_eV": -0.2}, "In 5s": {"electrons_per_atom": 1.2, "centre_eV": -5.51, "lower_mark_eV": -6.2, "upper_mark_eV": -3.6}, "In 5p": {"electrons_per_atom": 2.6, "centre_eV": -1.41, "lower_mark_eV": -3.0, "upper_mark_eV": -0.5}, "Ga 4s": {"electrons_per_atom": 1.2, "centre_eV": -6.12, "lower_mark_eV": -6.7, "upper_mark_eV": -4.6}, "Ga 4p": {"electrons_per_atom": 2.7, "centre_eV": -1.41, "lower_mark_eV": -2.8, "upper_mark_eV": -0.4}}, "states_at_the_fermi_level_per_eV_per_atom": 0.59, "mean_states_per_eV_per_atom_in_ranges_from_the_fermi_level": {"−1.5 to 0 eV": 1.01, "−0.3 to 0 eV": 0.73, "0 to 0.3 eV": 0.56, "0 to 1.5 eV": 0.83}, "shares_at_the_fermi_level_percent": {"Y 4d": 77, "In 5p": 12, "Ga 4p": 6, "In 5s": 1, "the rest": 4}, "states_at_the_fermi_level_per_eV_per_atom_of_its_element": {"Y 4d": 0.69, "In 5s": 0.015, "In 5p": 0.32, "Ga 4s": 0.006, "Ga 4p": 0.31}}, "structure": {"cell": {"a": 8.49, "c": 4.136}, "sites": [["Y", "3f", 0.2482, 0, 0], ["Y", "3g", 0.5985, 0, 0.5], ["In", "2c", "1/3", "2/3", 0], ["Ga", "1b", 0, 0, 0.5]], "relaxed_in": "r²SCAN", "starting_structure": "a calculated one from the Alexandria database"}, "ground_state": {"method": "r²SCAN", "program": "our DFT code", "energy_above_hull_meV_per_atom": 0, "magnetic_order": "ferromagnetic"}, "notes_on_the_results": {"notes": ["Within 1.5 eV of the Fermi level the density of states, per eV and atom and averaged over about 0.1 eV, is highest (1.50) at −0.90 eV. It stays above half of that from −1.33 to −0.18 eV. Within 1.5 eV of the Fermi level it is lowest (0.55) at +0.15 eV."]}, "run_times": {"this_property": ["Our DFT code, r²SCAN single point with density of states (9 atoms, 225 k-points, 1,296-point k-mesh for the density of states, spin-polarised): 55 s on 16 vCPUs (AMD EPYC)."]}}